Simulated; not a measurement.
{"formula": "PbMgCoF6", "space_group": "P-31c", "property": "magnetic ground state among collinear orders", "method": {"name": "r²SCAN+U (U = 2.3 eV on Co)", "program": "dft", "known_error": "On oxides and halides with a U in our tests, it told rightly whether a magnet has a net moment or is an antiferromagnet in 158 of 184, missed measured ordered moments by 0.3 μB on average, and gave an order to 10 of 11 that really have none. Its competing phases and elements may have used any of our builds. Put on one zero, their energies agreed within 0.13 meV per atom in nine of ten, but about one magnetic run in fifty ended in another state."}, "notes": ["The moments are spins alone, and a site's is that within a sphere whose radius is about 0.4 of its atom's shortest bond.", "The values with spin–orbit coupling rest on a further run, with no atom moved and the spins started along c. All the others leave it out.", "In our tests on five chlorides and bromides, the gap in r²SCAN with a U was up to 1.5 eV too narrow. We have tested no fluoride, whose gap may be several eV too narrow."], "caution": "Some of these results are doubtful; see the notes after them.", "structure": {"cell": {"a": 5.337, "c": 10.42}, "sites": [["Pb", "2b", 0, 0, 0], ["Mg", "2c", "1/3", "2/3", 0.25], ["Co", "2d", "2/3", "1/3", 0.25], ["F", "12i", 0.0079, 0.3696, 0.1458]], "relaxed_in": "r²SCAN+U (U = 2.3 eV on Co)", "starting_structure": "a calculated one from the Alexandria database"}, "values": {"magnetic_order": "ferromagnetic", "kind_of_order_is_decided_in_this_method": false, "net_moment_μB_per_formula_unit": 3.0, "magnetisation_T": 0.27, "site_moments_μB": {"Co": 2.65}, "with_spin_orbit": {"sizes_of_spin_moments_μB": {"Co": 2.65}, "net_spin_moment_μB_per_formula_unit": 3.0}, "without_it_on_the_same_k_points": {"sizes_of_spin_moments_μB": {"Co": 2.65}, "net_spin_moment_μB_per_formula_unit": 3.0}, "list_of_orders": [{"order": "spins opposed in 2/3 of the Co–Co pairs at 5.34 Å and 1/3 at 6.05 Å", "energy_meV_per_magnetic_atom": -0.2}, {"order": "spins opposed in 2/3 of the Co–Co pairs at 5.34 Å and half at 6.05 Å", "energy_meV_per_magnetic_atom": -0.1}, {"order": "spins opposed in none of the Co–Co pairs at 5.34 Å and all at 6.05 Å", "energy_meV_per_magnetic_atom": -0.1}, {"order": "spins opposed in 2/3 of the Co–Co pairs at 5.34 Å and 2/3 at 6.05 Å", "energy_meV_per_magnetic_atom": 0.0}, {"order": "parallel spins", "energy_meV_per_magnetic_atom": 0}]}, "ground_state": {"method": "r²SCAN+U", "program": "dft", "energy_above_hull_meV_per_atom": 25}, "notes_on_the_results": {"notes": ["By their coarse meshes of k-points, the list's energies can be several meV off.", "The lowest orders that were compared lie within 1 meV per magnetic atom of each other, so in this method the crystal would order only below about 10 K, if at all, unless other pairs of spins couple more strongly.", "The magnetic order is undecided, since the lowest states are too close to rank with confidence. One of them has opposed spins and no net moment, and the values are for another.", "No state is clearly lower than this one, of those found from seven collinear starts. The list's distances and energies, per Co, are from rougher runs with fewer k-points, on the structure relaxed from parallel spins. With the two compared states relaxed and with the full k-points, the lowest of them lies 0.1 meV per Co below this state, which is too little to count. The gap depends on the order: in r²SCAN+U and on the same k-points, another state, with opposed spins and no net moment, has a gap that is 0.09 eV wider. The list leaves out further states, from 0.0 up.", "The electrons with a U may settle in several states, and this is the lowest that a search found in this cell."]}}